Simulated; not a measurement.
{"formula": "Ba2IrCu", "space_group": "R3m", "property": "electron–phonon coupling and superconductivity", "method": {"name": "Harmonic phonons and their coupling to the electrons by linear response in r²SCAN, without spin–orbit coupling, and then the isotropic Eliashberg equations, with an assumed μ* of 0.13, the conventional value (arXiv:cond-mat/9604124), which we take at the phonons' root mean square energy", "program": "dft", "known_error": "In our tests on 39 superconductors it gave 0.3 to 5.5 times the measured transition temperature, and typically 1.3 times, on 20 its λ was typically 1.5 times the value inferred from experiment, and a few metals that hardly superconduct, or don't, got transitions of up to 12 K."}, "notes": ["The mesh of phonons stands for a supercell 13 Å wide. The electrons' smearing of 0.4 eV, with which the phonons were calculated, can hide a weak charge-density wave. For the sums over the Fermi surface, the phonons and their coupling were interpolated onto a much denser mesh.", "Spin–orbit coupling is left out, which may matter with Ir.", "A transition temperature of zero means that none was found down to 0.1 K."], "caution": "Some of these results are doubtful; see the notes after them.", "values": {"electron_phonon_coupling_lambda": 0.09, "lambda_by_the_element_that_moves": {"Ba": 0.05, "Ir": 0.03, "Cu": 0.02}, "three_lowest_branches_share_of_lambda_percent": 36, "most_strongly_coupled_share_of_the_zone_that_gives_half_of_lambda_percent": 34, "superconducting_temperature_K": 0.0, "superconducting_temperature_at_other_mu_star_K": {"0.10": 0, "0.16": 0}, "superconducting_temperature_anisotropic_K": 0.0, "sommerfeld_coefficient_with_phonon_enhancement_mJ_per_K2_per_mol_of_formula_units": 3.4, "states_of_both_spins_at_fermi_level_per_eV_per_atom": 0.33, "plasma_energy_eV": 2.1, "root_mean_square_fermi_speed_1e6_m_per_s": 0.43, "coupling_weighted_logarithmic_mean_phonon_energy_meV": 8.7, "coupling_weighted_root_mean_square_phonon_energy_meV": 12, "lambda_times_mean_square_phonon_energy_meV2": 12, "phonon_energy_below_which_half_of_lambda_lies_meV": 9.0, "highest_phonon_energy_meV": 23}, "structure": {"cell": {"a": 4.36, "c": 25.035}, "sites": [["Ba", "3a", 0, 0, 0], ["Ba", "3a", 0, 0, 0.1615], ["Ir", "3a", 0, 0, 0.4141], ["Cu", "3a", 0, 0, 0.7475]], "relaxed_in": "r²SCAN+rVV10", "starting_structure": "a calculated one from the Open Quantum Materials Database"}, "ground_state": {"method": "r²SCAN+rVV10", "program": "dft", "energy_above_hull_meV_per_atom": 26, "magnetic_order": "none"}, "notes_on_the_results": {"notes": ["The values aren't for the structure given, but for the one to which it relaxes again in r²SCAN without dispersion forces, where its volume is 3.0% larger.", "The density of states is averaged over much less than 0.1 eV, and a mean over that range differs from it.", "With an eighth of the points on the mesh for the Fermi surface, λ comes out 2% lower. The full mesh's density of states is within 3% of the converged one. The phonons' own mesh wasn't refined. At q = (0, 0, 1.5) and q = (0.5, 0, 0.5) in the reciprocal axes of the cell that is given, where a distortion would double the primitive cell, the phonons are merely interpolated, so an instability there could be missed."]}, "run_times": {"this_property": ["r²SCAN single point (4 atoms, 81 k-points): 8 s on 4 vCPUs (Intel Xeon).", "r²SCAN relaxation (4 atoms, 338 k-points, 5 steps): 22 s on 4 vCPUs (Intel Xeon).", "r²SCAN relaxation (4 atoms, 1,728 k-points, 2 steps): 22 s on 16 vCPUs (Intel Xeon).", "r²SCAN DFPT electron–phonon coupling with its ground state, Boltzmann resistivity and Eliashberg equations (4 atoms, 432 k-points, 16-point q-mesh, 3,456-point fine k- and q-mesh): 5.0 min on 60 vCPUs (Intel Xeon).", "Together these used 5.1 vCPU-hours."]}}